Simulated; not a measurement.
{"formula": "Rb2Al2V2O9", "space_group": "P-1", "property": "refractive index and optical absorption", "method": {"name": "r²SCAN by independent particles, moved to HSE06's gap, without excitons, local fields, phonons or spin–orbit coupling", "program": "dft", "known_error": "In our tests on 54 crystals with direct gaps over 1.2 eV, it missed the refractive index measured below the gap by 3% on average, while Abbe numbers were about a quarter too high, and absorption near the edge was often only half the measured."}, "notes": ["The onsets share the error of HSE06's gap. In our tests on 35 oxides of early transition metals to which it gave over 4 eV, HSE06's gap was always wider than the measured one, mostly an edge of absorption, by 1.0 eV on average.", "Coordinates of k are in the reciprocal axes of the conventional cell.", "The remaining notes are on the crystal's structure and ground state.", "In a chromate or an alkali metal's vanadate, the gap in r²SCAN can be too wide, as four were by 15 to 23% in our tests."], "values": {"refractive_index_at_long_wavelengths": 1.72, "electronic_permittivity": 2.95, "refractive_index_at_589_nm": 1.75, "refractive_index_at_589_nm_by_polarisation": {"at 45° from c": 1.71, "at 27° from a": 1.73, "at 47° from c": 1.8}, "birefringence_at_long_wavelengths": 0.083, "birefringence_at_589_nm": 0.091, "abbe_number": 33, "onset_of_direct_absorption_at_1_per_μm_eV": 5.16, "onset_above_band_gap_eV": 0.02, "onset_of_direct_absorption_at_10_per_μm_eV": 5.39, "direct_absorption_at_589_nm_per_μm": 0, "efficiency_of_an_ideal_solar_cell_0.5_μm_thick_by_direct_absorption_percent": 0.0}, "structure": {"cell": {"a": 5.128, "b": 7.441, "c": 7.534, "alpha": 97.57, "beta": 107.45, "gamma": 108.87}, "sites": [["Rb", "2i", 0.2006, 0.814, 0.6641], ["Al", "2i", 0.1688, 0.2279, 0.9759], ["V", "2i", 0.3666, 0.6623, 0.2354], ["O", "1a", 0, 0, 0], ["O", "2i", 0.0496, 0.7089, 0.2173], ["O", "2i", 0.2816, 0.4102, 0.1895], ["O", "2i", 0.3942, 0.2253, 0.5476], ["O", "2i", 0.5068, 0.7588, 0.0701]], "relaxed_in": "r²SCAN", "starting_structure": "a calculated one from the Open Quantum Materials Database"}, "ground_state": {"method": "r²SCAN", "program": "dft", "energy_above_hull_meV_per_atom": 31, "magnetic_order": "none"}, "notes_on_the_results": {"notes": ["Every transition is moved up by 1.30 eV, which makes the least direct gap 5.16 eV, as in HSE06. That is also its band gap, to within 0.02 eV.", "The transition across r²SCAN's least direct gap, at the zone-boundary point k = (−0.5, 0.5, 0.5), is weak: its Kane energy 2|p|²/m is 0.16 eV, as a mean over polarisations. The first transition at that point whose mean Kane energy is 1 eV or more lies 2.51 eV higher.", "Some polarisation reaches 1 per μm at 5.16 eV, and at 5.34 eV all of them do, a spread of 0.18 eV. The first polarisation lies at 62° from b and the last at 28° from c, 83° apart.", "Up to 12 eV, the mean ε₂, smoothed by 0.1 eV, has 6 peaks, of which the lowest in energy and the most prominent are 2.1 at 5.7 eV, 3.5 at 7.6 eV, 3.8 at 9.0 eV and 2.8 at 10.3 eV."]}, "run_times": {"this_property": ["HSE06 single point with band energies (15 atoms, 24 k-points, bands at 5 k-points): 21 s on 16 vCPUs (Intel Xeon).", "r²SCAN single point with independent-particle optics (15 atoms, 80 k-points, 20-point k-mesh for the optics, 114 bands, k·p interpolation between the k-points): 2.2 min on 4 vCPUs (Intel Xeon).", "r²SCAN single point with independent-particle optics (15 atoms, 80 k-points, 1 k-point for the optics, 39 empty bands): 56 s on 4 vCPUs (Intel Xeon).", "Together these used 18 vCPU-minutes."]}}